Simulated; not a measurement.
{"formula": "Ti3Mn2Pd", "space_group": "P4/mmm", "property": "optical response and colour of a metal", "method": {"name": "r²SCAN", "program": "dft", "known_error": "In our tests on 21 metals, its reflectance near 633 nm missed the measured one by 4 percentage points in the median, but by 19 to 28 in copper, TiN and AuAl₂, and in an earlier test by 38 in VN."}, "notes": ["The spectrum is that of independent particles, without local fields or spin–orbit coupling. The free electrons' damping isn't calculated, but taken as 0.1 eV. The transitions between bands are smeared by 0.1 eV, and their lifetimes, which would smooth peaks and dips, are left out.", "A reflectance is a flat surface's at normal incidence, and the colour is that of its mirror reflection in daylight. They and ε are means over polarisations. The film is free-standing and has that mean ε, and the sunlight is AM1.5G. The sphere is far smaller than the wavelength, and a value for a range is a mean over photon energy. The dip is the lowest clear local minimum from 390 to 750 nm, and its place is only rough.", "The lowest plasmon is taken as the first energy at which ε₁ rises through zero with an ε₂ under 2, or under 5 if that zero is sharp. The strongest peak of energy loss can lie far higher. Over 8 eV ε₁ often grazes zero, so the plasmon can be many eV wide, and another zero could have counted. Its energy hasn't been tested against measurement."], "structure": {"cell": {"a": 3.011, "c": 9.145}, "sites": [["Ti", "1a", 0, 0, 0], ["Ti", "2g", 0, 0, 0.3117], ["Mn", "2h", 0.5, 0.5, 0.167], ["Pd", "1d", 0.5, 0.5, 0.5]], "relaxed_in": "r²SCAN", "starting_structure": "a calculated one from the Open Quantum Materials Database"}, "values": {"unscreened_plasma_energy_of_free_electrons_eV": 3.1, "least_unscreened_plasma_energy_over_polarisations_eV": 2.59, "polarisation_of_plasmon_and_onset": "across c", "lowest_plasmon_eV": 10.37, "interband_onset_eV": null, "reflectance_percent": {"450 nm": 60, "550 nm": 58, "633 nm": 55, "650 nm": 55}, "permittivity_at_633_nm": {"ε1": 11, "ε2": 28}, "dip_in_reflectance": {"wavelength_nm": 650, "reflectance_percent": 55}, "interband_ε2": {"0.5 eV": 40, "0.75 eV": 45, "1 eV": 47, "1.25 eV": 43, "1.5 eV": 32, "2 eV": 29, "3 eV": 25, "5 eV": 11}, "colour_CIELAB": {"L*": 80, "a*": 0, "b*": -2, "C*": 2}, "sunlight_absorbed_by_an_opaque_piece_percent": 41, "daylight_through_a_10_nm_film_percent": 13, "width_of_hyperbolic_range_eV": 0.0, "absorption_of_a_small_sphere_in_water_um2_per_um3": {"400 to 700 nm": 8.4, "700 to 1350 nm": 3.4}, "mean_interband_ε2_from_800_to_2500_nm": 42}, "ground_state": {"method": "r²SCAN", "program": "dft", "energy_above_hull_meV_per_atom": 0, "magnetic_order": "none"}, "notes_on_the_results": {"notes": ["The free electrons' plasma energy is 3.10 eV (3.3 across c and 2.6 along c). The plasmon is given for light polarised across c, where the crystal conducts best. That polarisation's ε₁ first rises through zero at 0.41 eV, but with an ε₂ of 49 that is too damped to count as a plasmon. The lowest zero that is sharp, or has little loss, is the plasmon at 10.37 eV.", "Up to 8 eV, the mean ε₂ of the transitions between bands has a local peak of 47 at 1.0 eV. For light polarised across c, the ε₂ of the transitions between bands is already over 1 at 0.3 eV, the lowest energy that is looked at, so no onset is given. A clear window, in which it stays under 1 just above the plasmon, is looked for only where the plasmon lies under 5 eV.", "The absorption of a small sphere of it in water has no strong, clear peak between 0.5 and 5 eV, but rises to 42 μm² per μm³ by 5 eV. The sphere's plasmon needs ε₁ near −3.5 and a small ε₂.", "From 2.69 eV to 2.87 eV, ε₁ is negative for one polarisation and positive for another, and that is the widest of several such stretches. But to count as hyperbolic it has to be larger in size than ε₂ in both, and no such range is 0.05 eV wide. Within that stretch it comes nearest at 2.79 eV, where ε is −2.5 + 29i across c and 2.7 + 30i along c."]}, "run_times": {"this_property": ["r²SCAN single point with independent-particle optics (6 atoms, 726 k-points, 363-point k-mesh for the optics, 100 bands, k·p interpolation between the k-points): 67 s on 4 vCPUs (AMD EPYC)."]}}